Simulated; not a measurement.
{"formula": "MgFe2O4", "space_group": "Imma", "property": "the elastic constants, and the bulk, shear and Young's moduli", "method": {"name": "small strains, starting from the crystal as relaxed in vdW-DF3-opt2", "program": "VASP 6.6.1", "run_in": "vdW-DF3-opt2", "as_run": ["VASP strained the relaxed crystal, in vdW-DF3-opt2."], "in_general": "The cell is strained slightly along each independent direction, its atoms are relaxed, and the elastic constants are read from the stresses, in the ground state's own method and magnetic order. The moduli are Hill's means for a dense polycrystal at 0 K. They say how a perfect crystal gives at first, and nothing of when it yields or breaks. Our DFT code, VASP or ABINIT gives the forces and stresses, and our own scripts fit the constants to them. Outside our DFT code they also relax the atoms, and they correct VASP's stress for its cutoff.", "caveats": ["The ground state's runs didn't search the filling of the open d or f shell, so a state of lower energy, perhaps with a gap, may have been missed.", "The real crystal is a cubic spinel that is mostly inverse, with Mg and Fe mixed on the octahedral sites. This is an ordered model of the wholly inverse one, in Imma, whose a and b axes lie at 45° to the cube's."]}, "notes": ["VASP strained the relaxed crystal, in vdW-DF3-opt2."], "structure": {"cell": {"a": 5.859, "b": 5.963, "c": 8.264}, "sites": [["Mg", "4a", 0, 0, 0], ["Fe", "4c", 0.25, 0.25, 0.25], ["Fe", "4e", 0, 0.25, 0.6219], ["O", "8h", 0, 0.0112, 0.2514], ["O", "8i", 0.2415, 0.25, 0.0149]], "relaxed_in": "vdW-DF3-opt2", "starting_structure": "a guess, made by putting its elements into the structure of NiFe2O4 from the Materials Project"}, "values": {"bulk_modulus_in_GPa": null, "shear_modulus_in_GPa": null, "Young's_modulus_in_GPa": null}, "notes_on_the_results": {"notes": ["Stiffness: no result. A strained cell's calculation didn't finish."]}, "run_times": {"this_calculation": ["The learned potential PET-OMat, finite-difference Hessian to precondition DFT's relaxation, 2 runs (14 atoms): 10 to 11 s each on 4 vCPUs (AMD EPYC).", "VASP, vdW-DF3-opt2 relaxation in a fixed cell for the elastic constants (14 atoms, 10×10×10 k-mesh, spin-polarised, 5 steps): 2.2 h on 16 vCPUs (AMD EPYC).", "VASP, vdW-DF3-opt2 relaxation in a fixed cell for the elastic constants, unfinished (14 atoms, 10×10×10 k-mesh, spin-polarised): 11 h on 16 vCPUs (AMD EPYC).", "Together these used 207 vCPU-hours."]}}